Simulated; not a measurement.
{"material": "Os(0001) on Si₃N₄(10−10) (β-silicon nitride structure)", "family": "metal films on covalent crystals", "design": {"metal": "Os(0001)", "substrate": "Si3N4(10-10)"}, "interface": "Os(0001) on Si₃N₄(10−10) (β-silicon nitride structure)", "metal_structure": "hcp", "model": "A clean film on a clean face, at 0 K. It is strained to a common cell with at least six of its atoms to a layer, and never to a smaller one or a multiple of that, even where the two lattices match, so it usually meets the face at many different sites. The work of adhesion is the work to part them, or twice the metal's surface energy if that is less. The contact angle follows from it by the Young–Dupré equation.", "method": "r²SCAN+rVV10 with PAW at 450 eV, in the DFT code. The learned potential PET-MAD searched for the face's reconstruction and the film's placing, and DFT relaxed the lowest that it found, with the ceramic's lower half held and the film's outer layers rigid. There is no dipole correction. Each material's crystal and surface energy, and an insulator's band edges, were calculated once beforehand, and aren't among this design's timed runs.", "check_against_measurements": {"summary": "This method failed its check. The work of adhesion was compared with published wetting, mostly read at second hand. Nearly all is of liquid drops, whose works were divided by 0.78, the median ratio of the liquids' measured tensions to the calculated surface energies. On 27 pairs, changes were 0.65 J/m² off, where 0.45 was allowed and predicting none gives 0.61, and the values were 0.7 J/m² too high on average, perhaps because the measured faces were oxidised. Changes of metal on one crystal were 0.44 off, against 0.70, and changes of crystal 0.92, against 0.36. The angle was not scored, and the height and the barrier are unchecked. Only six of the listed crystals were compared, and no film of Sb, Bi or a compound.", "properties": {}}, "work_of_adhesion_J_per_m2": 2.49, "work_to_part_J_per_m2": 2.49, "work_to_part_before_sides_relax_J_per_m2": 4.13, "work_to_part_by_PET_MAD_J_per_m2": 1.85, "given_back_as_sides_relax_J_per_m2": {"film": 0.44, "ceramic": 1.19}, "contact_angle_degrees": 108, "metal_surface_energy_J_per_m2": 3.64, "ceramic_surface_energy_mean_of_both_faces_J_per_m2": 2.86, "first_layer_above_highest_ceramic_atom_angstrom": 2.01, "first_layer_to_nearest_ceramic_atom": {"Os–Si": {"least_angstrom": 2.29, "mean_angstrom": 2.89, "film_atoms": 14, "film_atoms_near_the_least": 5, "near_means_within_angstrom": 0.35}, "Os–N": {"least_angstrom": 2.09, "mean_angstrom": 2.68, "film_atoms": 14, "film_atoms_near_the_least": 6, "near_means_within_angstrom": 0.35}}, "in_the_top_angstrom_of_a_cell_of_the_bare_face": "3 N and 3 Si", "area_angstrom2": 88.2, "film_principal_strains": [0.0117, -0.0352], "angle_as_laid_between_film_shortest_in_plane_bond_and_face_shortest_repeat_degrees": 23.6, "k_mesh": [3, 3, 1], "electron_barrier_with_HSE06_edges_eV": 3.64, "ceramic_HSE06_gap_on_its_mesh_eV": 5.77, "barrier_range_over_the_middle_atoms_eV": 0.93, "barrier_definition": "The bulk's HSE06 conduction edge, lined up on the electrostatic potential at the slab's middle atoms, less the slab's r²SCAN+rVV10 Fermi level. The range is the span of those atoms' line-ups. That span is between single sites of a thin, relaxed slab, and isn't the mean's error. In 173 test designs the innermost atoms alone moved the mean by at most about 0.25 eV.", "bulk_HSE06_and_r2SCAN_edges_seconds_on_16_CPUs": 40, "structure_relaxed_by_PET_MAD": {"cell_angstrom": [[-7.595, 5.808, 0.0], [-7.595, -5.808, 0.0], [0.0, 0.0, 31.037]], "elements": ["Si", "Si", "Si", "Si", "N", "N", "N", "N", "N", "N", "N", "N", "N", "N", "N", "N", "Si", "Si", "Si", "Si", "Si", "Si", "Si", "Si", "N", "N", "N", "N", "N", "N", "N", "N", "Si", "Si", "Si", "Si", "Si", "Si", "Si", "Si", "N", "N", "N", "N", "N", "N", "N", "N", "N", "N", "N", "N", "Si", "Si", "Si", "Si", "Si", "Si", "Si", "Si", "N", "N", "N", "N", "N", "N", "N", "N", "N", "N", "N", "N", "Si", "Si", "Si", "Si", "Si", "Si", "Si", "Si", "N", "N", "N", "N", "N", "N", "N", "N", "Si", "Si", "Si", "Si", "Si", "Si", "Si", "Si", "N", "N", "N", "N", "N", "N", "N", "N", "N", "N", "N", "N", "Si", "Si", "Si", "Si", "Os", "Os", "Os", "Os", "Os", "Os", "Os", "Os", "Os", "Os", "Os", "Os", "Os", "Os", "Os", "Os", "Os", "Os", "Os", "Os", "Os", "Os", "Os", "Os", "Os", "Os", "Os", "Os", "Os", "Os", "Os", "Os", "Os", "Os", "Os", "Os", "Os", "Os", "Os", "Os", "Os", "Os", "Os", "Os", "Os", "Os", "Os", "Os", "Os", "Os", "Os", "Os", "Os", "Os", "Os", "Os"], "positions_angstrom": [[-6.897, 3.63, 6.013], [-6.897, 0.726, 6.013], [-6.897, -5.082, 6.013], [-6.897, -2.178, 6.013], [-10.948, -0.727, 5.623], [-3.353, 2.177, 5.623], [-10.948, 2.177, 5.623], [-3.353, -0.727, 5.623], [-13.818, -0.726, 5.5], [-6.223, 2.178, 5.5], [-6.223, -3.63, 5.5], [-6.223, -0.726, 5.5], [-8.542, -2.178, 6.26], [-8.542, -5.082, 6.26], [-8.542, 0.726, 6.26], [-8.542, 3.63, 6.26], [-9.547, -0.726, 6.452], [-9.547, -3.63, 6.452], [-9.547, 2.178, 6.452], [-1.952, -0.726, 6.452], [-12.309, -0.726, 6.474], [-4.714, 2.178, 6.474], [-12.309, 2.178, 6.474], [-4.714, -0.726, 6.474], [-5.263, 3.63, 7.446], [-5.263, 0.726, 7.446], [-12.858, 0.726, 7.446], [-5.263, -2.178, 7.446], [-9.944, -0.726, 8.165], [-9.944, -3.63, 8.165], [-9.944, 2.178, 8.165], [-2.349, -0.726, 8.165], [-10.021, -2.178, 9.063], [-2.426, 0.726, 9.063], [-10.021, 0.726, 9.063], [-10.021, 3.63, 9.063], [-5.419, 3.63, 9.233], [-5.419, 0.726, 9.233], [-13.014, 0.726, 9.233], [-5.419, -2.178, 9.233], [-13.874, -0.726, 9.655], [-6.279, 2.178, 9.655], [-6.279, -3.63, 9.655], [-6.279, -0.726, 9.655], [-8.632, -2.178, 10.09], [-1.037, 0.726, 10.09], [-8.632, 0.726, 10.09], [-8.632, 3.63, 10.09], [-11.47, -2.178, 10.01], [-3.875, 0.726, 10.01], [-11.47, 0.726, 10.01], [-3.875, -2.178, 10.01], [-7.807, -0.726, 10.495], [-7.807, -3.63, 10.495], [-7.807, 2.178, 10.495], [-7.807, 5.082, 10.495], [-11.231, -2.177, 11.742], [-3.634, 0.727, 11.738], [-11.239, 0.721, 11.736], [-3.638, -2.178, 11.738], [-7.589, -0.702, 12.202], [-7.583, -3.628, 12.176], [-7.591, 2.18, 12.224], [-7.596, 5.062, 12.206], [-10.403, -0.718, 12.212], [-10.4, -3.631, 12.207], [-10.41, 2.172, 12.217], [-2.811, -0.729, 12.219], [-5.185, 3.627, 12.515], [-5.184, 0.739, 12.503], [-12.795, 0.707, 12.488], [-5.197, -2.165, 12.486], [-13.645, -0.743, 12.95], [-6.034, 2.181, 12.969], [-6.033, -3.633, 12.89], [-6.037, -0.704, 12.934], [-8.986, -0.699, 13.226], [-8.969, -3.631, 13.198], [-8.997, 2.166, 13.246], [-1.395, -0.751, 13.237], [-8.986, -2.166, 14.121], [-1.359, 0.721, 14.145], [-9.008, 0.736, 14.228], [-9.046, 3.6, 14.212], [-13.964, -0.763, 14.668], [-6.252, 2.178, 14.701], [-6.341, -3.634, 14.572], [-6.308, -0.674, 14.651], [-6.394, 3.622, 15.679], [-6.279, 0.735, 15.673], [-6.309, -5.066, 15.546], [-6.297, -2.183, 15.509], [-9.156, -2.19, 15.832], [-1.546, 0.751, 15.863], [-9.11, 0.718, 15.986], [-9.202, 3.625, 15.953], [-9.978, -0.758, 16.291], [-10.078, -3.623, 16.102], [-10.006, 2.133, 16.513], [-2.414, -0.677, 16.224], [-4.914, 3.606, 16.629], [-4.787, 0.701, 16.644], [-12.329, 0.707, 16.195], [-4.734, -2.181, 16.196], [-7.623, -2.253, 16.598], [-7.598, -4.945, 16.733], [-7.572, 0.794, 16.777], [-7.723, 3.68, 16.761], [-11.603, -0.697, 16.889], [-3.934, 2.206, 17.0], [-11.715, 2.168, 16.904], [-3.954, -0.826, 16.934], [-11.527, -0.472, 19.184], [-14.339, 0.009, 19.053], [-15.782, -2.146, 18.881], [-17.557, -4.153, 19.031], [-15.25, 2.396, 18.322], [-16.968, 0.368, 19.109], [-18.624, -1.689, 19.112], [-12.641, 2.022, 19.109], [-18.014, 2.818, 19.084], [-19.817, 0.744, 18.986], [-21.348, -1.403, 19.123], [-20.727, 3.317, 19.028], [-22.49, 1.108, 18.893], [-16.468, 4.829, 19.094], [-11.379, 1.091, 21.226], [-14.144, 1.482, 21.229], [-15.728, -0.621, 21.153], [-17.314, -2.678, 21.178], [-15.214, 3.938, 21.193], [-16.787, 1.874, 21.211], [-18.476, -0.161, 21.184], [-20.081, -2.262, 21.211], [-17.884, 4.356, 21.232], [-19.552, 2.298, 21.147], [-21.199, 0.243, 21.163], [-13.059, -0.998, 21.197], [-14.64, -3.104, 21.08], [-23.878, 0.663, 21.136], [-11.575, -0.468, 23.382], [-14.287, -0.053, 23.382], [-15.915, -2.128, 23.382], [-17.542, -4.202, 23.382], [-15.372, 2.436, 23.382], [-17.0, 0.361, 23.382], [-18.627, -1.713, 23.382], [-12.66, 2.021, 23.382], [-18.085, 2.851, 23.382], [-19.712, 0.776, 23.382], [-21.34, -1.298, 23.382], [-20.797, 3.266, 23.382], [-22.425, 1.191, 23.382], [-16.457, 4.925, 23.382], [-11.394, 1.053, 25.537], [-14.106, 1.468, 25.537], [-15.734, -0.606, 25.537], [-17.362, -2.681, 25.537], [-15.192, 3.957, 25.537], [-16.819, 1.883, 25.537], [-18.446, -0.192, 25.537], [-20.074, -2.266, 25.537], [-17.904, 4.372, 25.537], [-19.532, 2.298, 25.537], [-21.159, 0.223, 25.537], [-13.022, -1.021, 25.537], [-14.649, -3.096, 25.537], [-23.872, 0.638, 25.537]]}, "structure_relaxed_by_DFT": {"cell_angstrom": [[-7.595, 5.808, 0.0], [-7.595, -5.808, 0.0], [0.0, 0.0, 31.037]], "elements": ["Si", "Si", "Si", "Si", "N", "N", "N", "N", "N", "N", "N", "N", "N", "N", "N", "N", "Si", "Si", "Si", "Si", "Si", "Si", "Si", "Si", "N", "N", "N", "N", "N", "N", "N", "N", "Si", "Si", "Si", "Si", "Si", "Si", "Si", "Si", "N", "N", "N", "N", "N", "N", "N", "N", "N", "N", "N", "N", "Si", "Si", "Si", "Si", "Si", "Si", "Si", "Si", "N", "N", "N", "N", "N", "N", "N", "N", "N", "N", "N", "N", "Si", "Si", "Si", "Si", "Si", "Si", "Si", "Si", "N", "N", "N", "N", "N", "N", "N", "N", "Si", "Si", "Si", "Si", "Si", "Si", "Si", "Si", "N", "N", "N", "N", "N", "N", "N", "N", "N", "N", "N", "N", "Si", "Si", "Si", "Si", "Os", "Os", "Os", "Os", "Os", "Os", "Os", "Os", "Os", "Os", "Os", "Os", "Os", "Os", "Os", "Os", "Os", "Os", "Os", "Os", "Os", "Os", "Os", "Os", "Os", "Os", "Os", "Os", "Os", "Os", "Os", "Os", "Os", "Os", "Os", "Os", "Os", "Os", "Os", "Os", "Os", "Os", "Os", "Os", "Os", "Os", "Os", "Os", "Os", "Os", "Os", "Os", "Os", "Os", "Os", "Os"], "positions_angstrom": [[-6.897, 3.63, 6.013], [-6.897, 0.726, 6.013], [-6.897, -5.082, 6.013], [-6.897, -2.178, 6.013], [-10.948, -0.727, 5.623], [-3.353, 2.177, 5.623], [-10.948, 2.177, 5.623], [-3.353, -0.727, 5.623], [-13.818, -0.726, 5.5], [-6.223, 2.178, 5.5], [-6.223, -3.63, 5.5], [-6.223, -0.726, 5.5], [-8.542, -2.178, 6.26], [-8.542, -5.082, 6.26], [-8.542, 0.726, 6.26], [-8.542, 3.63, 6.26], [-9.547, -0.726, 6.452], [-9.547, -3.63, 6.452], [-9.547, 2.178, 6.452], [-1.952, -0.726, 6.452], [-12.309, -0.726, 6.474], [-4.714, 2.178, 6.474], [-12.309, 2.178, 6.474], [-4.714, -0.726, 6.474], [-5.263, 3.63, 7.446], [-5.263, 0.726, 7.446], [-12.858, 0.726, 7.446], [-5.263, -2.178, 7.446], [-9.944, -0.726, 8.165], [-9.944, -3.63, 8.165], [-9.944, 2.178, 8.165], [-2.349, -0.726, 8.165], [-10.021, -2.178, 9.063], [-2.426, 0.726, 9.063], [-10.021, 0.726, 9.063], [-10.021, 3.63, 9.063], [-5.419, 3.63, 9.233], [-5.419, 0.726, 9.233], [-13.014, 0.726, 9.233], [-5.419, -2.178, 9.233], [-13.874, -0.726, 9.655], [-6.279, 2.178, 9.655], [-6.279, -3.63, 9.655], [-6.279, -0.726, 9.655], [-8.632, -2.178, 10.09], [-1.037, 0.726, 10.09], [-8.632, 0.726, 10.09], [-8.632, 3.63, 10.09], [-11.47, -2.178, 10.01], [-3.875, 0.726, 10.01], [-11.47, 0.726, 10.01], [-3.875, -2.178, 10.01], [-7.807, -0.726, 10.495], [-7.807, -3.63, 10.495], [-7.807, 2.178, 10.495], [-7.807, 5.082, 10.495], [-11.222, -2.179, 11.739], [-3.623, 0.726, 11.735], [-11.231, 0.718, 11.734], [-3.63, -2.18, 11.737], [-7.588, -0.702, 12.2], [-7.586, -3.629, 12.176], [-7.597, 2.176, 12.223], [-7.597, 5.05, 12.2], [-10.395, -0.722, 12.217], [-10.391, -3.632, 12.218], [-10.407, 2.169, 12.22], [-2.804, -0.731, 12.223], [-5.188, 3.623, 12.474], [-5.186, 0.735, 12.462], [-12.799, 0.703, 12.453], [-5.2, -2.171, 12.454], [-13.639, -0.747, 12.922], [-6.028, 2.175, 12.939], [-6.03, -3.639, 12.873], [-6.028, -0.708, 12.91], [-8.976, -0.7, 13.234], [-8.962, -3.63, 13.217], [-8.998, 2.164, 13.255], [-1.386, -0.754, 13.242], [-8.96, -2.156, 14.141], [-1.333, 0.712, 14.15], [-9.015, 0.731, 14.238], [-9.057, 3.598, 14.222], [-13.954, -0.771, 14.624], [-6.232, 2.166, 14.656], [-6.336, -3.646, 14.55], [-6.277, -0.677, 14.62], [-6.35, 3.614, 15.63], [-6.224, 0.734, 15.635], [-6.226, -5.087, 15.505], [-6.209, -2.19, 15.47], [-9.04, -2.191, 15.866], [-1.442, 0.737, 15.878], [-9.033, 0.719, 16.0], [-9.136, 3.618, 15.973], [-9.83, -0.77, 16.433], [-9.953, -3.631, 16.092], [-9.936, 2.116, 16.569], [-2.312, -0.664, 16.296], [-4.832, 3.603, 16.492], [-4.714, 0.705, 16.583], [-12.196, 0.685, 16.017], [-4.61, -2.193, 16.05], [-7.486, -2.25, 16.626], [-7.473, -4.99, 16.762], [-7.496, 0.797, 16.751], [-7.646, 3.665, 16.731], [-11.559, -0.696, 16.849], [-3.851, 2.218, 16.934], [-11.688, 2.143, 16.845], [-3.91, -0.847, 16.898], [-11.6, -0.454, 19.129], [-14.394, 0.035, 18.929], [-15.839, -2.135, 18.893], [-17.59, -4.126, 18.936], [-15.244, 2.405, 18.359], [-17.027, 0.379, 19.017], [-18.707, -1.674, 19.071], [-12.655, 2.033, 19.014], [-18.12, 2.816, 19.053], [-19.833, 0.777, 18.946], [-21.409, -1.364, 19.024], [-20.784, 3.293, 18.974], [-22.494, 1.134, 18.867], [-16.577, 4.864, 18.965], [-11.437, 1.098, 21.138], [-14.187, 1.475, 21.119], [-15.784, -0.602, 21.055], [-17.376, -2.66, 21.096], [-15.279, 3.954, 21.075], [-16.837, 1.88, 21.117], [-18.511, -0.157, 21.097], [-20.152, -2.256, 21.12], [-17.931, 4.366, 21.141], [-19.594, 2.313, 21.087], [-21.251, 0.245, 21.061], [-13.11, -0.986, 21.096], [-14.697, -3.098, 21.032], [-23.922, 0.658, 21.04], [-11.623, -0.458, 23.25], [-14.336, -0.043, 23.25], [-15.963, -2.118, 23.25], [-17.591, -4.192, 23.25], [-15.421, 2.446, 23.25], [-17.048, 0.372, 23.25], [-18.676, -1.703, 23.25], [-12.708, 2.031, 23.25], [-18.133, 2.861, 23.25], [-19.761, 0.786, 23.25], [-21.388, -1.288, 23.25], [-20.846, 3.276, 23.25], [-22.473, 1.201, 23.25], [-16.506, 4.935, 23.25], [-11.442, 1.063, 25.406], [-14.155, 1.478, 25.406], [-15.782, -0.596, 25.406], [-17.41, -2.671, 25.406], [-15.24, 3.967, 25.406], [-16.867, 1.893, 25.406], [-18.495, -0.182, 25.406], [-20.122, -2.256, 25.406], [-17.952, 4.382, 25.406], [-19.58, 2.308, 25.406], [-21.207, 0.233, 25.406], [-13.07, -1.011, 25.406], [-14.697, -3.086, 25.406], [-23.92, 0.648, 25.406]]}, "notes_on_the_results": {"warnings": ["The ceramic's top, from which the height is taken, is at its highest Si, and 0.24 Å above the bare face's. Of the atoms in its outer 1 Å, 6 of 12 Si have risen by 0.15 to 0.84 Å, 6 of 12 N have risen by 0.12 to 0.54 Å, 2 of 12 Si have sunk by 0.21 to 0.25 Å and 4 of 12 N have sunk by 0.11 to 0.67 Å. The rest have kept their heights within 0.1 Å."]}, "run_times": ["search of a film's placings with PET-MAD (168 atoms): 195 s on 16 vCPUs (AMD EPYC).", "r²SCAN+rVV10 relaxation of a slab, 5 runs (56 to 168 atoms): 44 to 1,164 s each on 16 vCPUs (AMD EPYC, Intel Xeon).", "r²SCAN+rVV10 levels of a slab (168 atoms): 117 s on 16 vCPUs (AMD EPYC)."]}